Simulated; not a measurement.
{"formula": "Gd2W2O7", "space_group": "I4_1/a", "property": "refractive index and optical absorption", "method": {"name": "r²SCAN+U by independent particles, moved to HSE06's gap, without excitons, local fields, phonons or spin–orbit coupling", "program": "dft", "known_error": "We have no test on magnets, and in our tests on 54 other crystals with direct gaps over 1.2 eV, it missed the refractive index measured below the gap by 3% on average."}, "notes": ["In a magnet one shift for all transitions is crude, and those within an ion's own shell, which colour many such crystals, are missing. If p, d or f levels of W form a band edge, spin–orbit coupling mixes them, which can brighten a weak or forbidden transition, though not one that parity forbids. r²SCAN+U misplaces the f levels of Gd, so the transitions from or to them are unreliable.", "Spin–orbit coupling, which is left out, may change the gap and this spectrum.", "The onsets share the error of HSE06's gap. In our one test on a magnet of a 4d or 5d metal HSE06's gap was about 2 eV wider than the measured one, and in 44 magnetic insulators of 3d metals it missed by 0.7 eV on average.", "Coordinates of k are in the reciprocal axes of the conventional cell.", "The remaining notes are on the crystal's structure and ground state.", "The gap in r²SCAN+U may be too narrow, but a U on Mo or W can also open a gap in a crystal that is really a metal.", "The magnetic orders were compared without spin–orbit coupling, which is strong on W, and can change which is lowest.", "r²SCAN+U can choose the wrong magnetic order, or give one to a crystal that really has none.", "With a U, an order of the d orbitals can distort a crystal far more than it really does."], "caution": "Some of these results are doubtful; see the notes after them.", "values": {"refractive_index_at_long_wavelengths": 2.38, "electronic_permittivity": 5.68, "refractive_index_at_589_nm": 2.09, "refractive_index_at_589_nm_by_polarisation": {"across c": 2.12, "along c": 2.02}, "birefringence_at_long_wavelengths": 0.004, "birefringence_at_589_nm": 0.1, "abbe_number": null, "onset_of_direct_absorption_at_1_per_μm_eV": 1.19, "onset_above_band_gap_eV": 0.51, "onset_of_direct_absorption_at_10_per_μm_eV": 2.03, "direct_absorption_at_589_nm_per_μm": 9.4, "efficiency_of_an_ideal_solar_cell_0.5_μm_thick_by_direct_absorption_percent": 14.1}, "structure": {"origin_choice": 2, "cell": {"a": 7.36, "c": 10.382}, "sites": [["Gd", "8c", 0, 0, 0], ["W", "8d", 0, 0, 0.5], ["O", "4a", 0, 0.25, 0.125], ["O", "8e", 0, 0.25, 0.4142], ["O", "16f", 0.209, 0.0348, 0.6332]], "relaxed_in": "r²SCAN+U (U = 3 eV on W)", "starting_structure": "a guess, made by putting other elements into another crystal's structure, and relaxing or resizing it with learned potentials"}, "ground_state": {"method": "r²SCAN+U", "program": "dft", "energy_above_hull_meV_per_atom": 39, "magnetic_order": "ferromagnetic", "kind_of_order_is_decided_in_this_method": false}, "notes_on_the_results": {"notes": ["Every transition is moved down by 0.39 eV, which makes the least direct gap 1.18 eV, as in HSE06. The band gap in HSE06 is 0.68 eV, and without phonons nothing is absorbed between the two.", "The transition across r²SCAN+U's least direct gap, at a point near k = (0.25, 0.67, 0), is weak: its Kane energy 2|p|²/m is 0.13 eV, as a mean over polarisations (0.19 across c and 0.00 along c). No transition at that point up to 3.0 eV higher has a mean Kane energy of 1 eV.", "The polarisations' onsets lie close together: their spread, from where one reaches 1 per μm to where all do, is 0.01 eV.", "Up to 8 eV, the mean ε₂, smoothed by 0.1 eV, has peaks of 1.8 at 1.9 eV and 6.6 at 7.7 eV.", "Light of 589 nm lies above the direct gap, so the index there is the real part of a complex one, which we haven't tested and which can change fast with the wavelength. The mean index doesn't rise from 656 nm to 486, where it is 2.27 and 2.14, so it has no Abbe number.", "Sunlight (AM1.5G) offers 61.1 mA/cm² above the band gap of 0.68 eV, of which a film 500 nm thick on a mirror, with no reflection at its front, absorbs 39.0 by direct transitions. With only the radiative loss of a perfect absorber with that gap, a film's efficiency would be 14.1%. With so indirect a gap a real film also absorbs with a phonon's help, as silicon does, and could be far more efficient.", "HSE06 can hold up moments and open a false gap in a compound of a 4d or 5d metal that is really a metal, as many ruthenates and molybdates are.", "The remaining notes are on the crystal's structure and ground state.", "The crystal's relaxation began in space group Fd-3m with 22 atoms in the primitive cell, and didn't keep that symmetry.", "The lowest calculated mixture of competing phases rests on the fitted energy of W, with which that metal's compounds are usually off by 0.1 eV for each of its atoms, and seldom by over 0.3. Alloys and other metal-rich compounds of W are left out in r²SCAN+U, and one of them might lower the mixture.", "The magnetic order is undecided, since the lowest states are too close to rank with confidence."]}, "run_times": {"this_property": ["HSE06 single point with band energies, 2 runs (22 atoms, 3×3×3 k-mesh, bands at 7 k-points, spin-polarised): 61 to 73 s each on 16 vCPUs (AMD EPYC).", "PBEsol+U single point, 2 runs (22 atoms, 2×2×2 k-mesh, spin-polarised): 8 s each on 4 vCPUs.", "PBEsol+U search for the lowest filling of the orbitals (22 atoms, 2×2×2 k-mesh, spin-polarised, light settings): 2.0 min on 4 vCPUs (AMD EPYC).", "r²SCAN+U single point with independent-particle optics (22 atoms, 128 k-points, 255 bands, k·p interpolation between the k-points, spin-polarised): 78 s on 16 vCPUs (AMD EPYC).", "r²SCAN+U single point with independent-particle optics (22 atoms, 128 k-points, 1 k-point for the optics, 99 empty bands, spin-polarised): 60 s on 16 vCPUs (AMD EPYC).", "Together these used 82 vCPU-minutes."]}}